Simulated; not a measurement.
{"formula": "C4H10Cl2S2Zn", "space_group": "P2_1/c", "property": "electric field gradients and quadrupole couplings", "method": {"name": "r²SCAN+rVV10", "program": "dft", "known_error": "In our tests on 74 crystals, 83 quadrupole couplings of various elements lay typically 10% from the measured ones, and within 25% four times in five, though small ones can be far off."}, "notes": ["The gradients are for atoms at rest. Vzz is the tensor's principal value of largest size. A coupling is the size of eQVzz/h, for the isotope's tabulated quadrupole moment Q (Stone, IAEA, INDC(NDS)-0833, 2021). A site's number counts its element's sites in the structure's order.", "Our tests had no ²H. Where water or a CH₃, NH₃ or NH₄ group turns, a measured coupling is an average, and can be far smaller.", "The remaining notes are on the crystal's structure and ground state.", "In a crystal of molecules, the gap in r²SCAN+rVV10 was typically 35 to 45% narrower than by G₀W₀ in our tests."], "values": {"sites": {"Zn": {"Vzz_1e21_V_per_m2": 4.77, "asymmetry": 0.58, "isotope": "67Zn", "quadrupole_coupling_size_MHz": 14.1, "highest_NQR_line_MHz": 3.99}, "C1": {"Vzz_1e21_V_per_m2": 2.64, "asymmetry": 0.36}, "C2": {"Vzz_1e21_V_per_m2": 2.89, "asymmetry": 0.41}, "C3": {"Vzz_1e21_V_per_m2": 3.12, "asymmetry": 0.07}, "C4": {"Vzz_1e21_V_per_m2": 3.06, "asymmetry": 0.1}, "H1": {"Vzz_1e21_V_per_m2": 2.66, "asymmetry": 0.03, "isotope": "2H", "quadrupole_coupling_size_MHz": 0.184, "highest_NQR_line_MHz": 0.139}, "H2": {"Vzz_1e21_V_per_m2": 2.69, "asymmetry": 0.06, "isotope": "2H", "quadrupole_coupling_size_MHz": 0.186, "highest_NQR_line_MHz": 0.142}, "H3": {"Vzz_1e21_V_per_m2": 2.73, "asymmetry": 0.04, "isotope": "2H", "quadrupole_coupling_size_MHz": 0.188, "highest_NQR_line_MHz": 0.143}, "H4": {"Vzz_1e21_V_per_m2": 2.66, "asymmetry": 0.05, "isotope": "2H", "quadrupole_coupling_size_MHz": 0.184, "highest_NQR_line_MHz": 0.14}, "H5": {"Vzz_1e21_V_per_m2": 2.77, "asymmetry": 0.04, "isotope": "2H", "quadrupole_coupling_size_MHz": 0.191, "highest_NQR_line_MHz": 0.145}, "H6": {"Vzz_1e21_V_per_m2": 2.72, "asymmetry": 0.04, "isotope": "2H", "quadrupole_coupling_size_MHz": 0.188, "highest_NQR_line_MHz": 0.143}, "H7": {"Vzz_1e21_V_per_m2": 2.76, "asymmetry": 0.05, "isotope": "2H", "quadrupole_coupling_size_MHz": 0.191, "highest_NQR_line_MHz": 0.146}, "H8": {"Vzz_1e21_V_per_m2": 2.82, "asymmetry": 0.05, "isotope": "2H", "quadrupole_coupling_size_MHz": 0.195, "highest_NQR_line_MHz": 0.149}, "H9": {"Vzz_1e21_V_per_m2": 2.73, "asymmetry": 0.04, "isotope": "2H", "quadrupole_coupling_size_MHz": 0.188, "highest_NQR_line_MHz": 0.143}, "H10": {"Vzz_1e21_V_per_m2": 2.78, "asymmetry": 0.05, "isotope": "2H", "quadrupole_coupling_size_MHz": 0.192, "highest_NQR_line_MHz": 0.147}, "S1": {"Vzz_1e21_V_per_m2": -19.8, "asymmetry": 0.76, "isotope": "33S", "quadrupole_coupling_size_MHz": 33.2, "highest_NQR_line_MHz": 18.1}, "S2": {"Vzz_1e21_V_per_m2": -19.4, "asymmetry": 0.76, "isotope": "33S", "quadrupole_coupling_size_MHz": 32.5, "highest_NQR_line_MHz": 17.8}, "Cl1": {"Vzz_1e21_V_per_m2": 11.6, "asymmetry": 0.08, "Vzz_axis": "towards a neighbouring Zn", "isotope": "35Cl", "quadrupole_coupling_size_MHz": 22.9, "highest_NQR_line_MHz": 11.5}, "Cl2": {"Vzz_1e21_V_per_m2": 12.0, "asymmetry": 0.11, "Vzz_axis": "towards a neighbouring Zn", "isotope": "35Cl", "quadrupole_coupling_size_MHz": 23.7, "highest_NQR_line_MHz": 11.9}}}, "structure": {"cell": {"a": 7.18, "b": 17.217, "c": 8.995, "beta": 124.48}, "sites": [["Zn", "4e", 0.1549, 0.1076, 0.1517], ["C", "4e", 0.3242, 0.6326, 0.1821], ["C", "4e", 0.3362, 0.6468, 0.0212], ["C", "4e", 0.3816, 0.2213, 0.8425], ["C", "4e", 0.4585, 0.0244, 0.7322], ["H", "4e", 0.1583, 0.6095, 0.1374], ["H", "4e", 0.2088, 0.6896, 0.9324], ["H", "4e", 0.2347, 0.1938, 0.8271], ["H", "4e", 0.3003, 0.5943, 0.9411], ["H", "4e", 0.3041, 0.0454, 0.7146], ["H", "4e", 0.3474, 0.6867, 0.2539], ["H", "4e", 0.3618, 0.2226, 0.7134], ["H", "4e", 0.4336, 0.0172, 0.6018], ["H", "4e", 0.4014, 0.5641, 0.684], ["H", "4e", 0.4645, 0.6903, 0.5584], ["S", "4e", 0.3948, 0.182, 0.4261], ["S", "4e", 0.4662, 0.0667, 0.1477], ["Cl", "4e", 0.0087, 0.0117, 0.2177], ["Cl", "4e", 0.0617, 0.6923, 0.5625]], "relaxed_in": "r²SCAN+rVV10", "starting_structure": "a measured one from the Crystallography Open Database"}, "ground_state": {"method": "r²SCAN+rVV10", "program": "dft", "energy_above_hull_meV_per_atom": 27, "magnetic_order": "none"}, "notes_on_the_results": {"notes": ["By Löwdin's projections, Cl1's p orbital along the axis of Vzz holds 1.80 electrons, and the two across it 1.95 each on average; Cl2's p orbital along the axis of Vzz holds 1.79 electrons, and the two across it 1.96 each on average. These counts move charge from anions to cations, so they compare only between sites with like neighbours, and to about 0.03 electron. In our tests an imbalance of under 0.2 electron followed the gradient poorly."]}, "run_times": {"this_property": ["r²SCAN+rVV10 single point with electric field gradients (76 atoms, 60 k-points): 18 s on 16 vCPUs (AMD EPYC).", "r²SCAN+rVV10 single point (76 atoms, 60 k-points): 80 s on 16 vCPUs (Intel Xeon).", "Together these used 26 vCPU-minutes."]}}